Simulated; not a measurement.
{"formula": "LaPd2Si2", "space_group": "I4/mmm", "property": "core-level shift in X-ray photoemission", "of": {"line": "Si 2p", "reference": "silicon, in space group 227"}, "method": {"name": "r²SCAN without spin–orbit coupling, with a core electron lifted to the Fermi level on one atom in a supercell of 40 atoms, and the valence electrons relaxed (ΔSCF). Our own script subtracts the reference crystal's result", "program": "VASP 6.6.1, with our DFT code and pydefect 0.10.1 for a charged supercell's images", "known_error": "In our tests on 43 lines of metals it missed the measured shifts by 0.3 eV on average, and Pd's and Pt's in intermetallics were about 0.6 too high."}, "notes": ["The reference is counted from its valence band's top, so the shift is higher than it would be from its Fermi level, by up to its gap. The reference's hole is corrected for its periodic images, and that is subtracted with it.", "A positive shift is a higher binding energy than the reference's. The initial-state part is from the level's depth in the ground state, and the screening part is positive where the hole is screened less well than in the reference. Satellites, vibrations and surfaces are left out.", "The level's depth is from the crystal's own cell, and the screening part from two runs of the supercell with the same settings, with the hole and without. There the hole's atom is a species of its own, and the others may have softer PAW files.", "The reference was calculated at its measured structure."], "values": {"binding_energy_from_the_fermi_level_eV": 98.61, "binding_energy_shift_eV": -0.18, "initial_state_part_eV": 0.29, "screening_part_eV": -0.48, "counted_from": "the Fermi level", "reference_counted_from": "the valence band's top"}, "structure": {"cell": {"a": 4.293, "c": 9.927}, "sites": [["La", "2a", 0, 0, 0], ["Pd", "4d", 0, 0.5, 0.25], ["Si", "4e", 0, 0, 0.3786]], "relaxed_in": "r²SCAN", "starting_structure": "a calculated one from the Materials Project"}, "ground_state": {"method": "r²SCAN", "program": "our DFT code", "energy_above_hull_meV_per_atom": 0, "magnetic_order": "none"}, "run_times": {"this_property": ["Our DFT code, r²SCAN DFPT permittivity and Born charges with their ground state (2 atoms, 9×9×9 k-mesh, 9×9×9 k-mesh for the density and further k-points of its own for the field's response): 3 s on 4 vCPUs (AMD EPYC).", "pydefect, image-charge correction: 2 s on 4 vCPUs (AMD EPYC).", "Its runs, timed or not, include those on its reference."]}}